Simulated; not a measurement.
{"formula": "CrSbSe", "space_group": "P2_1/c", "property": "effective masses", "method": {"name": "r²SCAN without spin–orbit coupling or phonons, as the bare bands' conductivity masses, averaged over each edge's carriers at 300 K", "program": "The DFT code and BoltzTraP2 26.3.1", "known_error": "We have no test on magnets, whose masses depend strongly on the functional."}, "notes": ["A carrier's mass is the harmonic mean over directions.", "The distance to the next band is the least at one k-point, among the states within 0.1 eV of the edge.", "The moments are held in their order, which a real crystal may have lost at 300 K. Another order, even of nearly the same energy, can halve or double a heavy mass.", "The remaining notes are on the crystal's structure and ground state.", "r²SCAN can choose the wrong magnetic order, or give one to a crystal that really has none."], "caution": "Some of these results are doubtful; see the notes after them.", "structure": {"cell": {"a": 6.656, "b": 6.432, "c": 6.551, "beta": 105.65}, "sites": [["Cr", "4e", 0.2275, 0.0107, 0.2389], ["Sb", "4e", 0.3577, 0.6263, 0.1513], ["Se", "4e", 0.1479, 0.1233, 0.8486]], "relaxed_in": "r²SCAN", "starting_structure": "a calculated one from the Alexandria database"}, "values": {"electron_mass_mₑ": 1.1, "electron_masses_by_direction_mₑ": {"along a": 0.57, "normal to the ab plane": 1.4, "along b": 3.0}, "electron_density_of_states_mass_mₑ": 3.8, "effective_density_of_conduction_states_at_300_K_per_cm3": 1.8e+20, "distance_to_the_next_conduction_band_of_its_spin_eV": 0.0, "hole_mass_mₑ": 0.37, "hole_masses_by_direction_mₑ": {"along [101]": 0.19, "along [10−1]": 0.54, "along b": 0.96}, "hole_density_of_states_mass_mₑ": 0.71, "effective_density_of_valence_states_at_300_K_per_cm3": 1.5e+19, "distance_to_the_next_valence_band_of_its_spin_eV": 0.47}, "ground_state": {"method": "r²SCAN", "program": "dft", "energy_above_hull_meV_per_atom": 94, "magnetic_order": "antiferromagnetic"}, "notes_on_the_results": {"notes": ["The gap of these bands, 0.31 eV, is well under HSE06's, 0.64, but HSE06 can overstate the gaps of such compounds, so either may be the nearer.", "The real crystal may be a metal, without these band edges.", "The magnetic cell is twice as large as the crystal's primitive cell. That folds the bands, so the next band can be the same one, brought from another wavevector.", "The remaining notes are on the crystal's structure and ground state.", "The ground state's band edges weren't searched for again with spin–orbit coupling, so its gap with that may be too wide.", "Without a U, the gap in r²SCAN of a compound with moments on an open d shell can be several times too narrow."]}, "run_times": {"this_property": ["r²SCAN single point with band energies, 7 runs (24 atoms, 160 k-points, spin-polarised): from 44 s (bands at 2 k-points) to 4.0 min (bands at 320 k-points) on 16 vCPUs, summing to 19 min.", "BoltzTraP2, band interpolation and Boltzmann transport (24 atoms, 14 bands, 756 irreducible k-points): 20 s on 4 vCPUs (Intel Xeon).", "Together these used 5.1 vCPU-hours."]}}